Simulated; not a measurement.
{"formula": "YAuOSe", "space_group": "P2_1", "property": "Bader charges", "method": {"name": "r²SCAN, with Bader's analysis of the density", "program": "our DFT code", "known_error": "In our tests on over 100 crystals, our DFT code's and VASP's mean charges of an element differed by 0.01 e in the median, and by about 0.3 e at most, in perchlorates, where our DFT code's match a calculation with all the electrons."}, "notes": ["Sites are numbered by element in the order of the structure's list, and are given only where an element's atoms differ by 0.05 e or more.", "A Bader charge is not an oxidation state: in a salt it's usually smaller, and in an alloy it also counts how the atoms share the space.", "Our own script averages the atoms' charges, and gives any maximum of the density on a bond between two like atoms of a non-metal or metalloid to those atoms.", "The values leave out spin–orbit coupling.", "The remaining notes are on the crystal's structure and ground state.", "In our tests on compounds of Rh, Ir, Pd, Pt or Au with oxygen or a halogen, the gap in r²SCAN was typically 30 to 50% narrower than HSE06's, which may itself be too wide.", "With spin–orbit coupling a gap in r²SCAN is usually too narrow, so it needn't be nearer the real one than the gap without."], "structure": {"cell": {"a": 5.708, "b": 5.704, "c": 11.06, "beta": 95.07}, "sites": [["Y", "2a", 0.0143, -0.0029, 0.0936], ["Y", "2a", 0.4845, 0, 0.9063], ["Au", "2a", 0.007, 0.0523, 0.7247], ["Au", "2a", 0.3221, 0.308, 0.5083], ["O", "2a", 0.2498, 0.2464, 0.004], ["O", "2a", 0.2503, 0.747, 0.9993], ["Se", "2a", 0.2959, 0.2563, 0.2912], ["Se", "2a", 0.3122, 0.351, 0.7252]], "relaxed_in": "r²SCAN", "starting_structure": "a calculated one from the Open Quantum Materials Database"}, "values": {"mean_charges_e": {"Y": 2.15, "Au": -0.09, "O": -1.44, "Se": -0.63}, "charges_of_unlike_sites_e": {"Au1": -0.23, "Au2": 0.06}, "mean_basin_volumes_Å3": {"Y": 13.7, "Au": 32.0, "O": 14.4, "Se": 29.1}}, "ground_state": {"method": "r²SCAN", "program": "our DFT code", "energy_above_hull_meV_per_atom": 86, "magnetic_order": "none"}, "run_times": {"this_property": ["Our DFT code, r²SCAN single point with Bader charges (16 atoms, 120 k-points): 19 s on 16 vCPUs (AMD EPYC)."]}}